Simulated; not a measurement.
{"formula": "SmTe", "space_group": "Fm-3m", "property": "the f ion's valence, multiplet and levels, and the gap that they leave", "method": {"name": "the Hubbard-I limit, starting from the crystal as relaxed in r²SCAN+U (U = 5 eV on Sm)", "program": "Elk 10.2.4; Quantum ESPRESSO 7.5 for the free ion's tabulated level and orbital", "run_in": "PBEsol", "as_run": ["Hubbard-I limit, from all-electron PBEsol without spin in Elk, with Sm's 4f electrons held in its core. The model omits their mixing with the bands, and their crystal field. The count is changed on every Sm at once, so a dilute one's levels may differ."], "by_quantity": ["band gap: PBEsol with Hubbard-I f levels", "effective moment of the f ion: the free ion's multiplets, at 300 K", "valence of the f ion: Hubbard-I limit"], "in_general": "All-electron PBEsol holds the f electrons in the core. Half an electron more or fewer gives the energy to gain or lose one. The free ion's multiplets are added, scaled to the lanthanides' measured spectra and ionisation energies (NIST). Mixing, crystal field and relaxation are left out. The loss energy is within 0.4 eV of EuO's and Ce₂O₃'s measured gaps, the gain energy 1 eV under Eu₂O₃'s (arXiv:1203.6771, cond-mat/0503667). Elk gives the crystal's levels, Quantum ESPRESSO the free ion's level and orbital, and TRIQS its multiplets. Our own scripts integrate the orbital's repulsion, add these up and choose the valence.", "caveats": ["The f level, and any gap that it sets, moves by about 0.3 eV with the size of the sphere in which the f electrons are held.", "Its ground states have the 4f electrons of Sm in the valence, without multiplets, so a moment is a spin moment alone. The real Sm²⁺ ion has no moment in its ground state, since its orbital moment cancels its spin. So the magnetic order here isn't real, though in our tests with r²SCAN+U it moved the gap by 0.5 eV."]}, "notes": ["Hubbard-I limit, from all-electron PBEsol without spin in Elk, with Sm's 4f electrons held in its core. The model omits their mixing with the bands, and their crystal field. The count is changed on every Sm at once, so a dilute one's levels may differ."], "caution": "Some of these results are doubtful; see the notes after them.", "values": {"f_ion's_valence_in_the_Hubbard-I_limit": 2, "energy_to_lift_an_f_electron_into_the_empty_bands_in_the_Hubbard-I_limit_in_eV": 0.8, "energy_to_bring_an_electron_from_the_filled_bands_into_the_f_shell_in_the_Hubbard-I_limit_in_eV": null, "gap_in_the_Hubbard-I_limit_where_it_is_zero_or_a_4f_level_sets_it_in_eV": 0.8, "PBEsol_gap_of_the_bands_other_than_f_at_the_valence_in_the_Hubbard-I_limit_in_eV": 1.2, "free_f_ion's_effective_moment_at_300_K_in_μB": 3.4}, "structure": {"cell": {"a": 6.65}, "sites": [["Sm", "4a", 0, 0, 0], ["Te", "4b", 0.5, 0.5, 0.5]], "relaxed_in": "r²SCAN+U (U = 5 eV on Sm)", "starting_structure": "a measured one from the Crystallography Open Database"}, "notes_on_the_results": {"notes": ["Sm is divalent here, with six 4f electrons. For each Sm, it would cost 0.8 eV to lift one into the empty bands. The cost of adding one to a divalent ion is too high to be calculated.", "With divalent Sm, the other bands have a gap of 1.2 eV, which PBEsol usually makes 1 to 2 eV too small. The smallest gap is probably that from 4f to the empty bands, here 0.8 eV.", "The free ion's ground multiplet is ⁷F0, with no moment of its own, and the next lies 39 meV higher. Its effective moment at 300 K is 3.4 μB, all from higher multiplets.", "Leaving the ion in an excited multiplet gives further strong peaks, which cost up to 0.9 eV more in photoemission."], "on_the_method": {"caveats": ["The smallest gap is probably that from 4f to the empty bands, here 0.8 eV."]}}, "run_times": {"this_calculation": ["Elk, PBEsol all-electron ground state with f electrons in the core, 4 runs (2 atoms): 13 to 16 s each on 4 vCPUs (AMD EPYC), summing to 61 s."]}}